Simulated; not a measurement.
{"formula": "NaAl(PO4)F", "space_group": "C2/c", "property": "phonon spectrum", "method": {"name": "harmonic phonons by finite displacements in r²SCAN", "program": "The DFT code for the forces and phonopy 4.13 for the interpolation, with our own scripts for the force constants and sums", "known_error": "In our tests of r²SCAN on insulators without moments, the highest optical frequency at Γ, without any longitudinal shift, was typically 1.3% from the measured one (91 crystals) and the entropy at 298 K 1.2% (62), with nine in ten within about 6 and 4%, but one soft polar mode was 30% too low."}, "notes": ["The force constants are from frozen waves at 6 distinct wavevectors, on a superlattice that is at least 10 Å across.", "The LO–TO splitting is from Born charges and ε∞ found by perturbation theory with r²SCAN.", "The optical frequencies at Γ are without the shift of the longitudinal modes.", "The sums over the modes are given whether or not the crystal survives to each temperature, and leave out anharmonicity and thermal expansion.", "An instability between the calculated wavevectors could be missed, as could a weak one to a uniform strain.", "The Debye temperature is that of a Debye spectrum with the same mean frequency, and can lie far from the usual one, which rests on the sound waves.", "The dispersion's lines are in the reciprocal axes of the conventional cell, and run from Γ up to the wave that doubles the primitive cell. A point with * is interpolated, which is least sure for the lowest branches, and can make a real mode imaginary. At ζ = 0 the longitudinal modes have their shift for that direction.", "Wavevectors q are in the reciprocal axes of the conventional cell. After ≡ comes the shortest equivalent one.", "The remaining notes are on the crystal's structure and ground state.", "The gap in r²SCAN is typically 20 to 30% too narrow, by our tests."], "values": {"has_imaginary_modes": false, "highest_frequency_cm-1": 1173, "optical_frequencies_at_gamma_cm-1": [96, 101, 133, 172, 198, 198, 204, 216, 238, 288, 296, 303, 303, 322, 323, 327, 345, 364, 365, 378, 388, 390, 419, 421, 438, 468, 503, 526, 551, 571, 593, 603, 617, 617, 628, 638, 646, 990, 990, 1005, 1021, 1035, 1050, 1065, 1111], "highest_longitudinal_frequency_at_gamma_cm-1": 1173, "frequencies_at_zone_boundary_cm-1": {"q = (1/2, 1/2, 0)": [85, 100, 115, 152, 160, 179, 189, 203, 209, 217, 233, 239, 260, 277, 285, 286, 293, 306, 332, 340, 360, 368, 379, 402, 409, 420, 433, 440, 498, 514, 543, 548, 566, 578, 600, 617, 628, 635, 640, 680, 979, 1000, 1009, 1035, 1061, 1066, 1070, 1170], "q = (1, 0, 0) ≡ (0, 1, 0)": [92, 93, 131, 165, 176, 193, 194, 201, 227, 238, 245, 254, 265, 273, 292, 307, 315, 332, 332, 335, 338, 366, 369, 380, 390, 431, 434, 438, 490, 524, 525, 547, 567, 611, 614, 619, 619, 628, 635, 651, 982, 993, 994, 1025, 1081, 1083, 1089, 1157], "q = (1/2, 1/2, 1/2)": [95, 107, 114, 152, 162, 171, 199, 204, 211, 221, 238, 248, 254, 268, 272, 282, 299, 322, 333, 360, 382, 385, 394, 399, 417, 422, 442, 446, 458, 468, 518, 546, 556, 595, 613, 614, 624, 637, 655, 670, 987, 988, 1009, 1036, 1051, 1056, 1090, 1160], "q = (0, 0, 1/2)": [99, 99, 105, 105, 144, 144, 174, 174, 220, 220, 234, 234, 263, 263, 288, 288, 319, 319, 343, 343, 355, 355, 402, 402, 435, 435, 450, 450, 474, 474, 532, 532, 583, 583, 615, 615, 631, 631, 656, 656, 990, 990, 1012, 1012, 1053, 1053, 1133, 1133], "q = (1, 0, 1/2) ≡ (0, 1, 1/2)": [103, 103, 156, 156, 181, 181, 205, 205, 227, 227, 240, 240, 288, 288, 296, 296, 320, 320, 333, 333, 368, 368, 389, 389, 412, 412, 430, 430, 474, 474, 540, 540, 591, 591, 617, 617, 623, 623, 641, 641, 989, 989, 1015, 1015, 1073, 1073, 1128, 1128]}, "dispersion_cm-1": {"(ζ, 0, 0)": {"ζ = 0": [0, 0, 0, 96, 101, 133, 172, 198, 203, 204, 216, 246, 289, 296, 303, 303, 322, 323, 327, 345, 364, 365, 378, 388, 390, 421, 438, 468, 503, 526, 550, 551, 572, 593, 603, 617, 619, 628, 638, 660, 990, 990, 1005, 1025, 1035, 1065, 1111, 1170], "ζ = 1/2*": [89, 100, 122, 123, 165, 189, 193, 203, 217, 217, 224, 244, 254, 260, 290, 297, 300, 328, 337, 341, 349, 376, 377, 399, 410, 427, 431, 443, 457, 525, 533, 556, 560, 582, 591, 619, 639, 641, 652, 656, 981, 999, 1016, 1028, 1054, 1061, 1102, 1155], "ζ = 1": [92, 93, 131, 165, 176, 193, 194, 201, 227, 238, 245, 254, 265, 273, 292, 307, 315, 332, 332, 335, 338, 366, 369, 380, 390, 431, 434, 438, 490, 524, 525, 547, 567, 611, 614, 619, 619, 628, 635, 651, 982, 993, 994, 1025, 1081, 1083, 1089, 1157]}, "(0, ζ, 0)": {"ζ = 0": [0, 0, 0, 96, 101, 133, 172, 198, 198, 204, 216, 238, 288, 296, 303, 303, 322, 323, 327, 345, 364, 365, 378, 390, 411, 419, 437, 438, 503, 526, 530, 571, 583, 603, 612, 617, 617, 628, 645, 646, 990, 1004, 1005, 1021, 1035, 1050, 1111, 1168], "ζ = 1/2*": [61, 78, 100, 114, 169, 182, 182, 207, 225, 231, 231, 249, 252, 268, 270, 281, 299, 326, 331, 340, 369, 380, 393, 397, 398, 424, 431, 443, 504, 520, 529, 558, 562, 600, 605, 617, 631, 631, 639, 651, 990, 996, 998, 1024, 1058, 1068, 1098, 1164], "ζ = 1": [92, 93, 131, 165, 176, 193, 194, 201, 227, 238, 245, 254, 265, 273, 292, 307, 315, 332, 332, 335, 338, 366, 369, 380, 390, 431, 434, 438, 490, 524, 525, 547, 567, 611, 614, 619, 619, 628, 635, 651, 982, 993, 994, 1025, 1081, 1083, 1089, 1157]}, "(0, 0, ζ)": {"ζ = 0": [0, 0, 0, 96, 121, 133, 172, 198, 200, 204, 216, 238, 288, 296, 303, 303, 323, 327, 331, 345, 365, 370, 378, 388, 400, 421, 438, 468, 477, 503, 526, 551, 582, 593, 603, 617, 628, 638, 641, 682, 990, 990, 1005, 1028, 1035, 1065, 1111, 1147], "ζ = 1/4*": [55, 69, 97, 99, 126, 147, 158, 191, 207, 209, 223, 239, 273, 290, 293, 298, 322, 324, 331, 340, 363, 368, 394, 400, 403, 420, 449, 467, 473, 503, 510, 548, 581, 597, 607, 616, 620, 640, 645, 673, 990, 990, 1006, 1020, 1043, 1061, 1119, 1143], "ζ = 1/2": [99, 99, 105, 105, 144, 144, 174, 174, 220, 220, 234, 234, 263, 263, 288, 288, 319, 319, 343, 343, 355, 355, 402, 402, 435, 435, 450, 450, 474, 474, 532, 532, 583, 583, 615, 615, 631, 631, 656, 656, 990, 990, 1012, 1012, 1053, 1053, 1133, 1133]}}, "density_of_states": {"bin_width_cm-1": 100, "percent_of_modes": [3, 12, 18, 15, 12, 10, 12, 0, 0, 4, 9, 3]}, "mean_frequency_cm-1": 482, "mean_frequency_by_element_cm-1": {"Na": 210, "Al": 431, "P": 659, "O": 542, "F": 385}, "debye_temperature_of_the_mean_frequency_K": 924, "widest_gap_cm-1": 292, "branch_groups": [{"branches": 40, "range_cm-1": [0, 687], "kinetic_energy_percent": {"O": 46, "Na": 15, "Al": 15, "F": 15}}, {"branches": 8, "range_cm-1": [979, 1173], "kinetic_energy_percent": {"O": 69, "P": 30}}], "zero_point_energy_meV_per_atom": 89.6, "vibrational_free_energy_meV_per_atom": {"50 K": 90, "100 K": 89, "200 K": 83, "298 K": 71, "600 K": 3, "1000 K": -140}, "vibrational_entropy_J_per_K_mol_atoms": {"50 K": 0.6, "100 K": 2.8, "200 K": 8.8, "298 K": 14.6, "600 K": 28.1, "1000 K": 39.8}, "isochoric_heat_capacity_J_per_K_mol_atoms": {"50 K": 1.5, "100 K": 5.4, "200 K": 12.3, "298 K": 16.4, "600 K": 21.8, "1000 K": 23.7}, "isochoric_specific_heat_at_298_K_J_per_g_K": 0.803, "mean_on_site_force_constant_N_per_m": {"Na": 75, "Al": 336, "P": 1033, "O": 367, "F": 195}, "rms_displacement_along_one_axis_at_298_K_Å": {"Na": 0.123, "Al": 0.062, "P": 0.057, "O": 0.076, "F": 0.078}, "rms_displacement_along_one_axis_at_0_K_Å": {"Na": 0.067, "Al": 0.043, "P": 0.037, "O": 0.053, "F": 0.054}, "rms_displacement_by_axis_at_298_K_Å": {"Na": {"a": 0.122, "b": 0.074, "c": 0.176}, "Al": {"a": 0.064, "b": 0.062, "c": 0.059}, "P": {"a": 0.056, "b": 0.053, "c": 0.063}, "O": {"a": 0.073, "b": 0.072, "c": 0.084}, "F": {"a": 0.091, "b": 0.071, "c": 0.062}}}, "structure": {"cell": {"a": 6.414, "b": 8.228, "c": 6.879, "beta": 115.46}, "sites": [["Na", "4e", 0, 0.332, 0.25], ["Al", "4a", 0, 0, 0], ["P", "4e", 0, 0.6828, 0.25], ["O", "8f", 0.0947, 0.2095, 0.6217], ["O", "8f", 0.1916, 0.43, 0.9027], ["F", "4e", 0, 0.07, 0.25]], "relaxed_in": "r²SCAN", "starting_structure": "a measured one from the Crystallography Open Database"}, "ground_state": {"method": "r²SCAN", "program": "dft", "energy_above_hull_meV_per_atom": 0, "magnetic_order": "none"}, "notes_on_the_results": {"notes": ["The zone's boundary is listed only where a wave doubles the cell. The softest mode there has 71% of its kinetic energy on Na and 13% on O, and moves the atoms mostly along c. Na moves furthest."]}, "run_times": {"this_property": ["r²SCAN single point, 31 runs (16 atoms, 72 k-points): 9 to 20 s each on 4 vCPUs (AMD EPYC), summing to 8.3 min.", "r²SCAN single point, 90 runs (32 atoms, 36 k-points): 8 to 16 s each on 16 vCPUs (AMD EPYC), summing to 17 min.", "r²SCAN DFPT permittivity and Born charges with their ground state (16 atoms, 63 k-points, further k-points of its own for the field's response): 8 s on 16 vCPUs (AMD EPYC).", "phonopy, phonon spectrum and thermal properties from given force constants (16 atoms): 19 s on 4 vCPUs (Intel Xeon).", "phonopy, phonon density of states from given force constants (16 atoms): 7 s on 4 vCPUs (Intel Xeon).", "phonopy, phonon dispersion from given force constants (16 atoms): 2 s on 4 vCPUs (Intel Xeon).", "Together these used 5.3 vCPU-hours."]}}